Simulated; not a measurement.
{"formula": "K3NaSn3Se8", "space_group": "P4/nbm", "property": "an insulator's quasiparticle gap, as photoemission measures it", "method": {"name": "G₀W₀, starting from the crystal as relaxed in r²SCAN+rVV10", "program": "dft", "settings": {"start": "r²SCAN"}, "as_run": ["G₀W₀ from r²SCAN, by the DFT code, on the structure that r²SCAN+rVV10 relaxed in the DFT code, with the screening's full dependence on frequency and without spin–orbit coupling or phonons."], "by_quantity": ["band gap, least direct gap: G₀W₀ from r²SCAN"], "in_general": "One step of many-body perturbation theory corrects a starting functional's band edges for screened exchange and correlation. Excitons, phonons and spin–orbit coupling, which usually lower absorption edges, are left out. Started from r²SCAN it averaged 0.1 eV above 24 simple solids' measured gaps, and started from HSE06 0.3, scattering by 0.2. From r²SCAN, shallow filled d levels left gaps too narrow, by 1.4 eV in CuCl and 0.5 in ZnO, probably partly because our basis is incomplete. The DFT code calculates the quasiparticle levels. Our own scripts extrapolate them in plane waves and k-points, interpolate the corrections onto the crystal's denser bands, and for heavy atoms may estimate spin–orbit coupling from its effect in r²SCAN."}, "notes": ["G₀W₀ from r²SCAN, by the DFT code, on the structure that r²SCAN+rVV10 relaxed in the DFT code, with the screening's full dependence on frequency and without spin–orbit coupling or phonons."], "caution": "Some of these results are doubtful; see the notes after them.", "structure": {"origin_choice": 2, "cell": {"a": 8.1, "c": 13.712}, "sites": [["K", "2a", 0.25, 0.25, 0], ["K", "4g", 0.25, 0.25, 0.2743], ["Na", "2c", 0.75, 0.25, 0], ["Sn", "2d", 0.75, 0.25, 0.5], ["Sn", "4h", 0.75, 0.25, 0.2445], ["Se", "8m", 0.0671, 0.9329, 0.145], ["Se", "8m", 0.0837, 0.9163, 0.6232]], "relaxed_in": "r²SCAN+rVV10", "starting_structure": "a measured one from the Crystallography Open Database"}, "values": {"band_gap_by_G₀W₀_from_r²SCAN_in_eV": 2.94, "least_direct_gap_by_G₀W₀_from_r²SCAN_in_eV": 2.95, "excess_of_the_least_direct_gap_over_the_band_gap_by_G₀W₀_from_r²SCAN_in_eV": 0}, "notes_on_the_results": {"notes": ["Band gap by G₀W₀: 2.94 eV, direct, at Γ. Other k-points, in another valley or along a flat band, lie so near an edge in energy that whether the gap is direct is too close to tell. Taken at face value, the valence band is about as high at a point near k = (0.2, 0.2, 0.33) as at Γ. Here k is in the reciprocal axes of the conventional cell.", "In r²SCAN without rVV10, G₀W₀'s two edge states lie 1.88 eV apart. With bare exact exchange in place of r²SCAN's exchange and correlation they would lie 8.1 eV apart, so screening takes back 5.1 eV. The quasiparticles' weights Z are 0.75 at the top and 0.79 at the bottom.", "Convergence: 8 k-points, with the screening and the empty bands cut off at 100 eV, give an unconverged 2.92 eV. Extrapolating the mesh, from 4 and 8 points, changes that by +0.01 eV. Extrapolating the basis, by runs with harder PAW files and cutoffs of up to 260 eV on a coarser mesh, and by a remainder that is fitted to higher cutoffs in small cells, changes it by +0.01 eV. An edge lies between the mesh's points, where the correction is interpolated. The numerical error is about ±0.06 eV, mostly from the basis.", "Spin–orbit coupling narrows r²SCAN's gap by 0.08 eV, and with its effect on each edge G₀W₀ would give about 2.86 eV."], "on_the_method": {"caveats": ["An edge lies between the mesh's points, where the correction is interpolated. The numerical error is about ±0.06 eV, mostly from the basis."], "uncertainty_of_the_calculation": {"band gap": "0.06 eV"}}}, "run_times": {"this_calculation": ["G₀W₀@r²SCAN quasiparticle energies with their ground state, 2 runs (30 atoms): 50 s (1 k-point, 2,428 bands, 105 eV screening cutoff) and 85 s (4 k-points, 2,249 bands, 100 eV screening cutoff) on 16 vCPUs (Intel Xeon).", "G₀W₀@r²SCAN quasiparticle energies with their ground state, 3 runs (30 atoms): from 73 s (8 k-points, 2,249 bands, 100 eV screening cutoff) to 5.0 min (1 k-point, 8,794 bands, 260 eV screening cutoff) on 60 vCPUs, summing to 8.1 min.", "G₀W₀@r²SCAN quasiparticle energies with their ground state (30 atoms, 1 k-point, 2,249 bands, 100 eV screening cutoff): 92 s on 4 vCPUs (Intel Xeon).", "r²SCAN+rVV10 single point with band energies (30 atoms, 18 k-points, bands at 1 k-point): 26 s on 4 vCPUs (Intel Xeon).", "r²SCAN single point (30 atoms, 18 k-points): 52 s on 4 vCPUs (Intel Xeon).", "r²SCAN single point (30 atoms, 75 k-points): 21 s on 16 vCPUs (Intel Xeon).", "r²SCAN single point with band energies, 2 runs (30 atoms, 18 k-points): 60 s (bands at 28 k-points) and 67 s (bands at 46 k-points) on 16 vCPUs (Intel Xeon).", "r²SCAN+SOC single point with band energies (30 atoms, 18 k-points, with a search for the band edges over many further k-points): 67 s on 16 vCPUs (Intel Xeon).", "Together these used 9.9 vCPU-hours."]}}